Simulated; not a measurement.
{"formula": "LaMg9Rh2", "space_group": "I4_1/amd", "property": "optical response and colour of a metal", "method": {"name": "r²SCAN", "program": "dft", "known_error": "In our tests on 21 metals, its reflectance near 633 nm missed the measured one by 4 percentage points in the median, but by 19 to 28 in copper, TiN and AuAl₂, and in an earlier test by 38 in VN."}, "notes": ["The spectrum is that of independent particles, without local fields or spin–orbit coupling. The free electrons' damping isn't calculated, but taken as 0.1 eV. The transitions between bands are smeared by 0.1 eV, and their lifetimes, which would smooth peaks and dips, are left out.", "A reflectance is a flat surface's at normal incidence, and the colour is that of its mirror reflection in daylight. They and ε are means over polarisations. The film is free-standing and has that mean ε, and the sunlight is AM1.5G. The sphere is far smaller than the wavelength, and a value for a range is a mean over photon energy.", "r²SCAN misplaces the f levels of La, so the transitions from or to them are unreliable.", "The lowest plasmon is taken as the first energy at which ε₁ rises through zero with an ε₂ under 2, or under 5 if that zero is sharp. The strongest peak of energy loss can lie far higher. Over 8 eV ε₁ often grazes zero, so the plasmon can be many eV wide, and another zero could have counted. Its energy hasn't been tested against measurement."], "values": {"unscreened_plasma_energy_of_free_electrons_eV": 2.8, "polarisation_of_plasmon_and_onset": "none, as they are those of the mean ε", "lowest_plasmon_eV": 11.27, "interband_onset_eV": null, "reflectance_percent": {"450 nm": 61, "550 nm": 63, "633 nm": 64, "650 nm": 64}, "permittivity_at_633_nm": {"ε1": -9.3, "ε2": 17}, "interband_ε2": {"0.5 eV": 120, "0.75 eV": 63, "1 eV": 36, "1.25 eV": 32, "1.5 eV": 23, "2 eV": 17, "3 eV": 8.6, "5 eV": 3.9}, "plasmonic_quality_−ε1/ε2_at_633_nm": 0.54, "colour_CIELAB": {"L*": 83, "a*": 1, "b*": 1, "C*": 2}, "sunlight_absorbed_by_an_opaque_piece_percent": 32, "daylight_through_a_10_nm_film_percent": 28, "width_of_hyperbolic_range_eV": 0.0, "absorption_of_a_small_sphere_in_water_um2_per_um3": {"400 to 700 nm": 20, "700 to 1350 nm": 4.6}, "mean_interband_ε2_from_800_to_2500_nm": 48}, "structure": {"origin_choice": 2, "cell": {"a": 11.544, "c": 7.602}, "sites": [["La", "4a", 0, 0.75, 0.125], ["Mg", "4b", 0, 0.25, 0.375], ["Mg", "32i", 0.1225, 0.0524, 0.196], ["Rh", "8d", 0, 0, 0.5]], "relaxed_in": "r²SCAN", "starting_structure": "a calculated one from the Alexandria database"}, "ground_state": {"method": "r²SCAN", "program": "dft", "energy_above_hull_meV_per_atom": 45, "magnetic_order": "none"}, "notes_on_the_results": {"notes": ["The free electrons' plasma energy is 2.80 eV (2.8 across c and 2.9 along c). With the transitions between bands, the lowest plasmon lies at 11.27 eV, where the mean ε₁ rises through zero and ε₂, with the free electrons' part, is 0.59.", "The mean ε₂ of the transitions between bands is already over 1 at 0.3 eV, the lowest energy that is looked at, so no onset is given. A clear window, in which it stays under 1 just above the plasmon, is looked for only where the plasmon lies under 5 eV.", "The absorption of a small sphere of it in water has no strong, clear peak between 0.5 and 5 eV, but rises to 133 μm² per μm³ by 5 eV. The sphere's plasmon needs ε₁ near −3.5 and a small ε₂."]}, "run_times": {"this_property": ["r²SCAN single point with independent-particle optics (24 atoms, 160 k-points, 80-point k-mesh for the optics, 326 bands, k·p interpolation between the k-points): 1.7 min on 16 vCPUs (Intel Xeon)."]}}